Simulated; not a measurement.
{"formula": "FrWCl6", "space_group": "C2/c", "property": "electric field gradients and quadrupole couplings", "method": {"name": "r²SCAN+U+rVV10 (U = 3 eV on W)", "program": "dft", "known_error": "In our tests on 74 crystals, none a known magnet or with a U, 83 quadrupole couplings lay typically 10% from the measured ones, but small ones can be far off, and in four salts with nearly degenerate d orbitals Fe's Mössbauer splittings were mostly 1.6 to 3 times too large."}, "notes": ["The gradients are for atoms at rest. Vzz is the tensor's principal value of largest size. A coupling is the size of eQVzz/h, for the isotope's tabulated quadrupole moment Q (Stone, IAEA, INDC(NDS)-0833, 2021). A site's number counts its element's sites in the structure's order.", "Spin–orbit coupling is left out, which can move the gradients at and beside W. In our tests it moved some heavy elements' by next to nothing, and Bi's in Bi₂Se₃ by over half.", "We haven't compared a gradient at Fr and W with measurement, so the known error doesn't cover it.", "The gradients are those of the magnetic state, whose order, uneven filling of the orbitals or slight distortion can give a site a gradient or an asymmetry that the structure's symmetry forbids. Where it makes a site's atoms differ, the largest is given. An NQR line leaves out the hyperfine field of that order, which would split it.", "The remaining notes are on the crystal's structure and ground state.", "Nearly all the compounds of Fr from which the hull is built are copies of like elements' compounds, so a missing competing phase is likelier than usual.", "The magnetic orders were compared without spin–orbit coupling, which is strong on W, and can change which is lowest.", "r²SCAN+U+rVV10 can choose the wrong magnetic order, or give one to a crystal that really has none.", "A U can give moments to a compound with one d electron that really has none, as it does the metal SrVO₃, and VO₂, whose ions really pair."], "caution": "The crystal's structure or ground state is in some doubt; see the notes after the results.", "values": {"sites": {"Fr": {"Vzz_1e21_V_per_m2": -5.67, "asymmetry": 0.05}, "W": {"Vzz_1e21_V_per_m2": 28.7, "asymmetry": 0.65}, "Cl1": {"Vzz_1e21_V_per_m2": 12.2, "asymmetry": 0.24, "Vzz_axis": "towards a neighbouring W", "isotope": "35Cl", "quadrupole_coupling_size_MHz": 24.1, "highest_NQR_line_MHz": 12.2}, "Cl2": {"Vzz_1e21_V_per_m2": 12.1, "asymmetry": 0.31, "Vzz_axis": "towards a neighbouring W", "isotope": "35Cl", "quadrupole_coupling_size_MHz": 23.8, "highest_NQR_line_MHz": 12.1}, "Cl3": {"Vzz_1e21_V_per_m2": 13.0, "asymmetry": 0.39, "Vzz_axis": "towards a neighbouring W", "isotope": "35Cl", "quadrupole_coupling_size_MHz": 25.6, "highest_NQR_line_MHz": 13.1}}}, "structure": {"cell": {"a": 12.092, "b": 6.276, "c": 12.36, "beta": 101.82}, "sites": [["Fr", "4e", 0, 0.1101, 0.25], ["W", "4c", 0.25, 0.25, 0], ["Cl", "8f", 0.081, 0.3905, 0.8997], ["Cl", "8f", 0.1553, 0.0558, 0.5399], ["Cl", "8f", 0.2147, 0.4156, 0.1605]], "relaxed_in": "r²SCAN+U+rVV10 (U = 3 eV on W)", "starting_structure": "a guess, made by putting other elements into another crystal's structure, with its cell estimated from like compounds, by learned potentials and a fit to DFT's volumes"}, "ground_state": {"method": "r²SCAN+U+rVV10", "program": "dft", "energy_above_hull_meV_per_atom": 0, "magnetic_order": "antiferromagnetic"}, "notes_on_the_results": {"notes": ["By Löwdin's projections, Cl1's p orbital along the axis of Vzz holds 1.66 electrons, and the two across it 1.86 each on average; Cl2's p orbital along the axis of Vzz holds 1.66 electrons, and the two across it 1.86 each on average; Cl3's p orbital along the axis of Vzz holds 1.66 electrons, and the two across it 1.88 each on average. These counts move charge from anions to cations, so they compare only between sites with like neighbours, and to about 0.03 electron. In our tests such counts followed large changes of a gradient, but not always those of about 10%.", "The remaining notes are on the crystal's structure and ground state.", "The electrons with a U may settle in several states, and this is the lowest that a search found in this cell.", "The gap in r²SCAN+U+rVV10 may be too narrow, but a U on Mo or W can also open a gap in a crystal that is really a metal."]}, "run_times": {"this_property": ["r²SCAN+U+rVV10 single point with electric field gradients (16 atoms, 100 k-points, spin-polarised): 2.6 min on 16 vCPUs (Intel Xeon).", "r²SCAN+U+rVV10 single point (16 atoms, 100 k-points, spin-polarised): 2.1 min on 16 vCPUs (Intel Xeon).", "Together these used 74 vCPU-minutes."]}}